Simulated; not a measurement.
{"formula": "ZrSiO4", "space_group": "I4_1/a", "property": "Seebeck coefficient against doping and temperature", "of": {"carriers": "electrons"}, "method": {"name": "Boltzmann equation at a constant relaxation time, on r²SCAN's bands with spin–orbit coupling", "program": "The DFT code and BoltzTraP2 26.3.1"}, "notes": ["BoltzTraP2 interpolated the bands from 176 k-points that symmetry leaves distinct, and misses further points near the edges by about 1 meV.", "Each mass is that of one parabolic band with as many electrons and the same conductivity or Seebeck coefficient.", "The values without an axis are for grains of all orientations side by side.", "While one sign of carrier conducts, the coefficient depends on how the relaxation time changes with energy, and not on its length. The second set of values has scattering in proportion to the density of states, which in doped crystals missed measurements by more, nearly always falling short, and sometimes had the wrong sign.", "Doping only moves the Fermi level in the static crystal's bands, which is crude at 10²¹ per cm³. Phonon drag and polarons are left out, and whether the crystal can be so doped or so heated isn't calculated.", "The remaining notes are on the crystal's structure and ground state.", "The measured crystal that matches it was made under high pressure, and may be only metastable at normal pressure.", "A real form can lie above another if it is made at high pressure or temperature. DFT can also misrank two forms, as r²SCAN puts rutile above anatase, and hcp Co above bcc.", "The gap in r²SCAN is typically 20 to 30% too narrow, by our tests."], "caution": "Some of these results are doubtful; see the notes after them.", "values": {"net_doping_per_cm3": [1e+18, 1e+19, 1e+20, 1e+21], "seebeck_coefficient_microvolt_per_K": {"300 K": [-803, -605, -406, -207], "600 K": [-857, -658, -460, -262], "900 K": [-888, -689, -491, -292]}, "seebeck_coefficient_with_scattering_by_density_of_states_microvolt_per_K": {"300 K": [-792, -594, -396, -197], "600 K": [-870, -671, -473, -277], "900 K": [-917, -718, -520, -323]}, "seebeck_coefficient_by_axis_microvolt_per_K": {"a": {"300 K": [-796, -598, -399, -198], "600 K": [-846, -647, -449, -250], "900 K": [-878, -679, -481, -282]}, "c": {"300 K": [-849, -651, -452, -256], "600 K": [-902, -704, -506, -306], "900 K": [-920, -722, -523, -323]}}, "conductivity_over_relaxation_time_1e18_per_ohm_m_s": {"300 K": [0.0041, 0.041, 0.41, 3.8], "600 K": [0.0028, 0.028, 0.28, 2.6], "900 K": [0.0022, 0.022, 0.22, 2.2]}, "conductivity_over_relaxation_time_by_axis_1e18_per_ohm_m_s": {"a": {"300 K": [0.0053, 0.053, 0.53, 4.9], "600 K": [0.0033, 0.033, 0.33, 3.1], "900 K": [0.0025, 0.025, 0.25, 2.4]}, "c": {"300 K": [0.0016, 0.016, 0.16, 1.6], "600 K": [0.0016, 0.016, 0.16, 1.6], "900 K": [0.0016, 0.016, 0.16, 1.6]}}, "fermi_level_above_the_conduction_band_bottom_eV": {"300 K": [-0.2, -0.14, -0.08, -0.01], "600 K": [-0.44, -0.32, -0.2, -0.07], "900 K": [-0.69, -0.51, -0.33, -0.14]}, "conductivity_mass_in_electron_masses": {"300 K": [6.9, 6.9, 6.9, 7.3], "600 K": [10, 10, 10, 11], "900 K": [13, 13, 13, 13]}, "seebeck_mass_in_electron_masses": {"300 K": [11, 11, 11, 10], "600 K": [8.3, 8.3, 8.3, 8.1], "900 K": [7.1, 7.1, 7.0, 6.9]}, "highest_power_factor_over_relaxation_time_1e10_W_per_m_K2_s": {"300 K": 16, "600 K": 18, "900 K": 18}, "doping_at_that_power_factor_per_cm3": {"300 K": 1e+21, "600 K": 1e+21, "900 K": 1e+21}, "seebeck_coefficient_at_that_power_factor_microvolt_per_K": {"300 K": -207, "600 K": -262, "900 K": -292}, "gap_of_these_bands_eV": 4.74}, "structure": {"origin_choice": 2, "cell": {"a": 4.739, "c": 10.534}, "sites": [["Zr", "4a", 0, 0.25, 0.125], ["Si", "4b", 0, 0.25, 0.625], ["O", "16f", 0.1569, 0.0087, 0.2977]], "relaxed_in": "r²SCAN", "starting_structure": "a measured one from the Crystallography Open Database"}, "ground_state": {"method": "r²SCAN", "program": "dft", "energy_above_hull_meV_per_atom": 69, "magnetic_order": "none"}, "notes_on_the_results": {"notes": ["The electrons are so heavy that they may hop rather than move in bands, which the calculation assumes.", "The bands have a gap of 4.74 eV, against a gap of 4.75 eV without spin–orbit coupling.", "Within 0.3 eV of their bottom, the conduction bands have minima at a point near k = (0.4, 0.58, 0.01) (one valley). Here k is in the reciprocal axes of the conventional cell. Valleys with a barrier of under 15 meV between them count as one.", "The highest power factor is sought among the dopings of 10¹⁷ to 10²¹ per cm³ that give the coefficient the carriers' own sign, and leave the Fermi level within 0.5 eV of the gap. At 300, 600 and 900 K it is still rising at one of those limits.", "The remaining notes are on the crystal's structure and ground state.", "The crystal lies 69 meV per atom above another structure of this formula, a measured one (COD 9005518) in space group I4_1/amd."], "on_the_method": {"known_error": "In our only tests with gaps over 1 eV in r²SCAN, on three oxides and TiCoSb, whose gaps reach 2.2 eV, it fell short of all 14 measured coefficients, typically by a third."}}, "run_times": {"this_property": ["r²SCAN+SOC single point with band energies, 2 runs (12 atoms, 75 k-points): 8 s (bands at 67 k-points) and 11 s (bands at 149 k-points) on 16 vCPUs (AMD EPYC).", "BoltzTraP2, band interpolation and Boltzmann transport (12 atoms, 10 bands, 176 irreducible k-points): 7 s on 4 vCPUs (Intel Xeon).", "BoltzTraP2, band interpolation and search for valleys (12 atoms, 10 bands, 176 irreducible k-points): 2 s on 4 vCPUs (Intel Xeon).", "Together these used 5.7 vCPU-minutes."]}}